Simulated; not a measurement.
{"formula": "Ag3Ni(PO4)2", "space_group": "C2/m", "property": "magnetic moments under pressure", "method": {"name": "r²SCAN+U (U = 2.4 eV on Ni), from cells of slightly less and more volume with the shape and atoms relaxed, at 0 K", "program": "dft", "known_error": "In our tests of r²SCAN on three strongly magnetic metals, the net moment's fall with pressure was within 12% of the measured one in two of them, but three times too small in YFe₂, and in 29 crystals whose d ln m/d ln V was 1 or more, another meta-GGA found no magnetic order in half, and typically differed by a factor of two in the rest."}, "notes": ["The remaining notes are on the crystal's structure and ground state.", "r²SCAN+U can choose the wrong magnetic order, or give one to a crystal that really has none."], "caution": "Some of these results are doubtful; see the notes after them.", "structure": {"cell": {"a": 8.725, "b": 5.494, "c": 6.843, "beta": 94.24}, "sites": [["Ag", "2a", 0, 0, 0], ["Ag", "4i", 0.3157, 0, 0.7695], ["Ni", "2c", 0, 0, 0.5], ["P", "4i", 0.3406, 0, 0.2794], ["O", "4i", 0.2287, 0, 0.4408], ["O", "4i", 0.2463, 0, 0.0784], ["O", "8j", 0.0545, 0.2711, 0.71]], "relaxed_in": "r²SCAN+U (U = 2.4 eV on Ni)", "starting_structure": "a calculated one, made by putting other elements into a structure from the Materials Project or the Crystallography Open Database and relaxing it with the learned potential PET-OMat"}, "values": {"log_moment_slope_with_log_volume": 0.08, "hydrostatic_bulk_modulus_GPa": 115}, "ground_state": {"method": "r²SCAN+U", "program": "dft", "energy_above_hull_meV_per_atom": 21, "magnetic_order": "ferromagnetic"}, "notes_on_the_results": {"notes": ["With 2% less and more volume (steps of 0.02 in ln V), and the shape and atoms relaxed, in the same magnetic order, the pressure changes by +2.43 and −2.18 GPa, which is a bulk modulus of 115 GPa. Each 1% of volume changes a by 0.20%, b by 0.49% and c by 0.30%, and the angles too.", "The integral of the spin density's size, which is 0.20 μB per atom, changes by −0.17% when squeezed and by +0.16% when stretched, so d ln m/d ln V is 0.08. The net moment doesn't change.", "In this method a strain lowers the structure's energy, so it is mechanically unstable, and these results are for it with its symmetry kept.", "The remaining notes are on the crystal's structure and ground state.", "The ground state's Fermi level lies about 0.4 eV below a gap of about 2.1 eV, with 1 hole between them for every 14 atoms.", "The crystal comes out as a metal with its U, which suits insulators: a U favours moments, and an order of charges or orbitals that would open a gap can be missed."]}, "run_times": {"this_property": ["r²SCAN+U relaxation in a fixed cell, 9 runs (14 atoms, 576 k-points, spin-polarised): from 45 s (2 steps) to 89 s (5 steps) on 16 vCPUs (AMD EPYC), summing to 10 min."]}}